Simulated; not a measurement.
{"formula": "CsRb2Br3", "space_group": "P-3m1", "property": "Bader charges", "method": {"name": "r²SCAN+rVV10, with Bader's analysis of the density", "program": "our DFT code", "known_error": "In our tests on over 100 crystals, our DFT code's and VASP's mean charges of an element differed by 0.01 e in the median, and by about 0.3 e at most, in perchlorates, where our DFT code's match a calculation with all the electrons."}, "notes": ["A Bader charge is not an oxidation state: in a salt it's usually smaller, and in an alloy it also counts how the atoms share the space.", "Our own script averages the atoms' charges, and gives any maximum of the density on a bond between two like atoms of a non-metal or metalloid to those atoms.", "The remaining notes are on the crystal's structure and ground state.", "The gap of a halide in r²SCAN+rVV10 is typically 25 to 35% too narrow, by our tests."], "values": {"mean_charges_e": {"Cs": 0.83, "Rb": 0.84, "Br": -0.84}, "mean_basin_volumes_Å3": {"Cs": 40.5, "Rb": 29.9, "Br": 48.8}}, "structure": {"cell": {"a": 4.917, "c": 12.129}, "sites": [["Cs", "1a", 0, 0, 0], ["Rb", "2d", "1/3", "2/3", 0.3403], ["Br", "1b", 0, 0, 0.5], ["Br", "2d", "1/3", "2/3", 0.8191]], "relaxed_in": "r²SCAN+rVV10", "starting_structure": "a calculated one from the Open Quantum Materials Database"}, "ground_state": {"method": "r²SCAN+rVV10", "program": "our DFT code", "energy_above_hull_meV_per_atom": 19, "magnetic_order": "none"}, "notes_on_the_results": {"notes": ["The basins leave out 3% of the cell, where the density is under 0.001 electrons per bohr³."]}, "run_times": {"this_property": ["Our DFT code, r²SCAN+rVV10 single point with Bader charges (6 atoms, 144 k-points): 20 s on 4 vCPUs (Intel Xeon)."]}}